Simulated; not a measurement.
{"formula": "NiGa(BO3)2", "space_group": "P-1", "property": "refractive index and optical absorption", "method": {"name": "r²SCAN+U by independent particles, moved to HSE06's gap, without excitons, local fields, phonons or spin–orbit coupling", "program": "dft", "known_error": "We have no test on magnets, and in our tests on 54 other crystals with direct gaps over 1.2 eV, it missed the refractive index measured below the gap by 3% on average."}, "notes": ["HSE06 can hold up moments and open a false gap in a compound that is really a metal, as many with one d electron or a mixed valence are.", "The onsets share the error of HSE06's gap. In our tests on 44 magnetic insulators of 3d metals, HSE06 missed the measured gap, mostly an edge of absorption, by 0.7 eV on average, and was usually too wide.", "The remaining notes are on the crystal's structure and ground state.", "In our tests on oxides, the gap in r²SCAN with a U missed measured ones by 0.5 eV on average, and was about as often too wide as too narrow.", "r²SCAN+U can choose the wrong magnetic order, or give one to a crystal that really has none.", "With a U, an order of the d orbitals can distort a crystal far more than it really does."], "caution": "Some of these results are doubtful; see the notes after them.", "structure": {"cell": {"a": 4.498, "b": 4.539, "c": 5.34, "alpha": 89.67, "beta": 65.57, "gamma": 61.73}, "sites": [["Ni", "1a", 0, 0, 0], ["Ga", "1g", 0, 0.5, 0.5], ["B", "2i", 0.4901, 0.7566, 0.2446], ["O", "2i", 0.1947, 0.0555, 0.2426], ["O", "2i", 0.2045, 0.2399, 0.7551], ["O", "2i", 0.4808, 0.4617, 0.2578]], "relaxed_in": "r²SCAN+U (U = 2.4 eV on Ni)", "starting_structure": "a calculated one from the Alexandria database"}, "values": {"refractive_index_at_long_wavelengths": 2.22, "electronic_permittivity": 4.94, "refractive_index_at_589_nm": 2.62, "refractive_index_at_589_nm_by_polarisation": {"at 59° from c": 2.02, "at 36° from c": 2.74, "at 19° from a": 2.99}, "birefringence_at_long_wavelengths": 0.583, "birefringence_at_589_nm": 0.971, "abbe_number": null, "onset_of_direct_absorption_at_1_per_μm_eV": 2.2, "onset_above_band_gap_eV": 0.13, "onset_of_direct_absorption_at_10_per_μm_eV": 2.48, "direct_absorption_at_589_nm_per_μm": 0, "efficiency_of_an_ideal_solar_cell_0.5_μm_thick_by_direct_absorption_percent": 17.2}, "ground_state": {"method": "r²SCAN+U", "program": "dft", "energy_above_hull_meV_per_atom": 60, "magnetic_order": "antiferromagnetic"}, "notes_on_the_results": {"notes": ["Every transition is moved up by 1.49 eV, which makes the least direct gap 2.17 eV, as in HSE06. The band gap in HSE06 is 2.06 eV, and without phonons nothing is absorbed between the two.", "The transition across r²SCAN+U's least direct gap is forbidden or nearly so: its Kane energy 2|p|²/m is under 0.01 eV. No transition at that point up to 3.0 eV higher has a mean Kane energy of 1 eV.", "Some polarisation reaches 1 per μm at 2.17 eV, and at 2.29 eV all of them do, a spread of 0.12 eV. The first polarisation lies at 47° from b and the last at 50° from a, 83° apart.", "Up to 9 eV, the mean ε₂, smoothed by 0.1 eV, has peaks of 5.6 at 2.8 eV and 2.5 at 5.3 eV.", "The mean index rises by 0.6179 from 656 to 486 nm, for an Abbe number of 2.6, which doesn't count, since the crystal absorbs at or near those wavelengths.", "Sunlight (AM1.5G) offers 13.2 mA/cm² above the band gap of 2.06 eV, of which a film 500 nm thick on a mirror, with no reflection at its front, absorbs 10.6 by direct transitions. With only the radiative loss of a perfect absorber with that gap, a film's efficiency would be 17.2%. That is as uncertain as the absorption near the edge.", "The shift exceeds the gap that it corrects, so the strength of the absorption near the edge is uncertain. Where that absorption is strong, the index is uncertain too, even at long wavelengths. In a magnet one shift for all transitions is crude, and those within an ion's own shell, which colour many such crystals, are missing.", "The remaining notes are on the crystal's structure and ground state.", "The crystal's relaxation began in space group R-3 with 10 atoms in the primitive cell, and didn't keep that symmetry."]}, "run_times": {"this_property": ["HSE06 single point with band energies (20 atoms, 48 k-points, bands at 3 k-points, spin-polarised): 51 s on 16 vCPUs (AMD EPYC).", "r²SCAN+U single point with independent-particle optics (20 atoms, 240 k-points, 128 bands, k·p interpolation between the k-points, spin-polarised): 99 s on 16 vCPUs (AMD EPYC).", "r²SCAN+U single point with independent-particle optics (20 atoms, 240 k-points, 1 k-point for the optics, 34 empty bands, spin-polarised): 81 s on 16 vCPUs (AMD EPYC).", "Together these used 62 vCPU-minutes."]}}